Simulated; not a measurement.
{"formula": "Sr2YSbO6", "space_group": "P2_1/c", "property": "relaxed structure and formation energy", "method": {"name": "r²SCAN", "program": "dft", "known_error": "On oxides and halides in our tests, it missed measured formation enthalpies by 0.07 eV per atom and volumes by 1% on average. Its competing phases and elements may have used one too. Put on one zero, their energies agreed within 0.13 meV per atom in nine of ten, but about one magnetic run in fifty ended in another state."}, "notes": ["A learned potential took the relaxation's first steps, and DFT finished it. No distortion of lower symmetry was looked for, except any that an order of spins or orbitals brings, so the crystal may be unstable against one.", "The values with spin–orbit coupling rest on a further run, with no atom moved. All the others leave it out.", "The hull is built from a list of measured and predicted phases of these elements, in the same method. Most of those were relaxed by a learned potential and then loosely by DFT, which in a few left the potential's cell as it was.", "In our tests the cohesive energies of 22 transition metals missed by 0.4 eV per atom on average, and a compound carries its elements' errors in proportion.", "A label such as O1 counts that element's sites, in the structure's order.", "The gap in r²SCAN is typically 20 to 30% too narrow, by our tests."], "caution": "Some of these results are doubtful; see the notes after them.", "structure": {"cell": {"a": 5.814, "b": 5.865, "c": 10.07, "beta": 125.03}, "sites": [["Sr", "4e", 0.2583, 0.0328, 0.7505], ["Y", "2a", 0, 0, 0], ["Sb", "2d", 0.5, 0, 0.5], ["O", "4e", 0.1893, 0.0201, 0.2651], ["O", "4e", 0.2683, 0.7008, 0.039], ["O", "4e", 0.3438, 0.228, 0.0414]], "relaxed_in": "r²SCAN", "before_relaxation": {"source": "a calculated one from the Materials Project", "space_group": "P2_1/c", "cell": {"a": 5.867, "b": 5.934, "c": 10.171, "beta": 125}, "sites": [["Sr", "4e", 0.2587, 0.035, 0.7504], ["Y", "2a", 0, 0, 0], ["Sb", "2d", 0.5, 0, 0.5], ["O", "4e", 0.1862, 0.0228, 0.2648], ["O", "4e", 0.2674, 0.6996, 0.0403], ["O", "4e", 0.3469, 0.2262, 0.0432]]}}, "values": {"formation_energy_eV_per_atom": -2.944, "energy_above_hull_meV_per_atom": 0, "cohesive_energy_eV_per_atom": 5.67, "band_gap_eV": 4.79, "gap_is_direct": false, "least_direct_gap_eV": 4.83, "density_g_per_cm3": 5.69, "volume_Å3_per_atom": 14.06, "magnetic_order": "none", "formation_energy_with_spin_orbit_eV_per_atom": -2.94, "band_gap_with_spin_orbit_eV": 4.79, "least_direct_gap_with_spin_orbit_eV": 4.83, "dimensions_of_bonding": 3, "is_polar": false, "nearest_neighbours_Å": {"Sb–O": 1.99, "Y–O": 2.23, "Sr–O": 2.53}, "neighbours": {"Sr": "10 O at 2.53 to 3.32 Å [2 more O at 3.47 to 3.50 Å]", "Y": "6 O (4 at 2.23 and 2 at 2.24 Å) [YO₆ octahedron]", "Sb": "6 O at 1.99 Å [SbO₆ octahedron]", "O1": "1 Sb at 1.99 Å, 1 Y at 2.23 Å and 4 Sr (2 at 2.53 to 2.67 and 2 at 3.28 to 3.32 Å)", "O2": "1 Sb at 1.99 Å, 1 Y at 2.23 Å and 3 Sr (1 at 2.56, 1 at 2.80 and 1 at 2.93 Å)", "O3": "1 Sb at 1.99 Å, 1 Y at 2.24 Å and 3 Sr (1 at 2.55, 1 at 2.80 and 1 at 2.91 Å)"}, "shortest_distances_of_other_pairs_Å": {"Sr–Sb": 3.43, "Sr–Y": 3.43}, "lowest_mixture_of_other_formulas": [{"formula": "Sr6Sb2O11", "space_group": "P1", "share_of_atoms": 0.633, "formation_energy_eV_per_atom": -2.655, "structure_is_by_analogy": true}, {"formula": "Y3SbO7", "space_group": "Cmcm", "share_of_atoms": 0.367, "formation_energy_eV_per_atom": -3.247, "structure_is_from": "the Materials Project"}], "energy_above_that_mixture_meV_per_atom": -72}, "notes_on_the_results": {"notes": ["Through its 10 O, Sr shares faces with 2 Sr, 2 Y and 2 Sb, edges with 4 Sr, 2 Y and 2 Sb, and corners with 8 Sr. Through its 6 O, Y shares faces with 4 Sr, edges with 4 Sr, and corners with 6 Sb. Through its 6 O, Sb shares faces with 4 Sr, edges with 4 Sr, and corners with 6 Y.", "The formation energy is relative to fcc Sr (ferromagnetic in r²SCAN, unlike the real metal; the moments lower that metal by about 8 meV per Sr atom), hcp Y (ferromagnetic in r²SCAN, unlike the real metal; the moments lower that metal by about 40 meV per Y atom), rhombohedral Sb and O₂ molecules.", "Learned potentials relaxed some other structures of this formula and put them higher, and DFT didn't calculate them, so one may still be lower. The nearest is in space group Fm-3m, and is estimated to lie about 50 meV per atom higher.", "The relaxed crystal is itself among the listed phases, one from the Materials Project, and the Materials Project or the COD lists a sample in its space group.", "No moments survive from a start with parallel spins.", "The band gap is indirect, from the zone-boundary point k = (0.5, 0.5, −0.5) to Γ. The least direct gap lies at Γ. Here k is in the reciprocal axes of the conventional cell."]}, "run_times": {"relaxation_and_ground_state": ["r²SCAN single point, 2 runs (20 atoms): 13 s (24 k-points) and 16 s (36 k-points, spin-polarised) on 4 vCPUs (AMD EPYC).", "r²SCAN single point (20 atoms, 150 k-points): 10 s on 16 vCPUs (AMD EPYC).", "r²SCAN relaxation (20 atoms, 36 k-points, 4 steps): 6 s on 16 vCPUs (AMD EPYC).", "r²SCAN single point with band energies (20 atoms, 36 k-points, bands at 96 k-points): 12 s on 16 vCPUs (AMD EPYC).", "r²SCAN single point with band energies (20 atoms, 36 k-points, bands at 25 k-points): 20 s on 4 vCPUs (AMD EPYC).", "r²SCAN+SOC single point with band energies (20 atoms, 24 k-points, bands at 12 k-points): 14 s on 16 vCPUs (AMD EPYC).", "Together these used 14 vCPU-minutes."]}}